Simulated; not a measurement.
{"formula": "YHf3N4", "space_group": "P6_3/mmc", "property": "band gap", "method": {"name": "HSE06, without phonons or spin–orbit coupling", "program": "dft", "known_error": "In our tests HSE06 closed several narrow gaps, of up to 0.3 eV, and an optical one of 0.75 eV. A zero can also be false where the real crystal has a lower symmetry."}, "notes": ["The calculation keeps the crystal's symmetry, so it could miss a gap that needs orbitals or charges to order, or atoms to pair."], "values": {"band_gap_eV": 0.0}, "structure": {"cell": {"a": 3.242, "c": 21.489}, "sites": [["Y", "2c", "1/3", "2/3", 0.25], ["Hf", "2a", 0, 0, 0], ["Hf", "4f", "1/3", "2/3", 0.6217], ["N", "4e", 0, 0, 0.1772], ["N", "4f", "1/3", "2/3", 0.0603]], "relaxed_in": "r²SCAN", "starting_structure": "a calculated one from the Alexandria database"}, "ground_state": {"method": "r²SCAN", "program": "dft", "energy_above_hull_meV_per_atom": 39, "band_gap_eV": 0.0, "band_gap_with_spin_orbit_eV": 0.0, "magnetic_order": "none"}, "run_times": {"this_property": ["HSE06 single point with band energies (16 atoms, 162 k-points, bands at 1 k-point): 87 s on 16 vCPUs (AMD EPYC)."]}}